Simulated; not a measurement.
{"formula": "HfPTe", "space_group": "Immm", "property": "electric field gradients and quadrupole couplings", "method": {"name": "r²SCAN", "program": "dft", "known_error": "In our tests on 74 crystals, 83 quadrupole couplings of various elements lay typically 10% from the measured ones, and within 25% four times in five, though small ones can be far off."}, "notes": ["The gradients are for atoms at rest. Vzz is the tensor's principal value of largest size. A coupling is the size of eQVzz/h, for the isotope's tabulated quadrupole moment Q (Stone, IAEA, INDC(NDS)-0833, 2021).", "Spin–orbit coupling is left out, which can move the gradients at and beside Hf and Te. In our tests it moved some heavy elements' by next to nothing, and Bi's in Bi₂Se₃ by over half."], "caution": "Some of these results are doubtful; see the notes after them.", "structure": {"cell": {"a": 3.657, "b": 5.662, "c": 13.133}, "sites": [["Hf", "4i", 0, 0, 0.3781], ["P", "4g", 0, 0.3025, 0], ["Te", "4j", 0.5, 0, 0.2021]], "relaxed_in": "r²SCAN", "starting_structure": "a calculated one from the Alexandria database"}, "values": {"sites": {"Hf": {"Vzz_1e21_V_per_m2": 12.1, "asymmetry": 0.93, "Vzz_axis": "along b", "isotope": "177Hf", "quadrupole_coupling_size_MHz": 988, "highest_NQR_line_MHz": 192}, "P": {"Vzz_1e21_V_per_m2": 8.02, "asymmetry": 0.21}, "Te": {"Vzz_1e21_V_per_m2": 10.6, "asymmetry": 0.12}}}, "ground_state": {"method": "r²SCAN", "program": "dft", "energy_above_hull_meV_per_atom": 47, "magnetic_order": "none"}, "notes_on_the_results": {"notes": ["At P and Te, a coarser mesh of k-points may change the gradient by up to a quarter, or by 0.04 × 10²¹ V/m² where it is small.", "Where the asymmetry is near 1, Vzz's sign and axis say little.", "The remaining notes are on the crystal's structure and ground state.", "Spin–orbit coupling takes the ground state's density of states at the Fermi level from 0.07 to 0.05 per eV per atom."]}, "run_times": {"this_property": ["r²SCAN single point with electric field gradients, 2 runs (6 atoms): 10 s (1,536 k-points) and 18 s (3,072 k-points) on 16 vCPUs (AMD EPYC)."]}}